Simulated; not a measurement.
{"formula": "Ca2HoTaO6", "space_group": "P2_1/c", "property": "Raman spectrum", "method": {"name": "harmonic modes at Γ, from force constants, Born charges and Raman tensors by perturbation theory in r²SCAN, with Placzek's formula for a powder's areas at 532 nm and 300 K, off resonance", "program": "Our DFT code, with our own scripts for the modes, their symmetries and their areas", "known_error": "In our tests on 40 insulators, half of 110 measured Raman lines were met within 1.4%, and nine in ten within 7%; the line of largest area was the one that is measured strongest in 8 of 10 crystals (whose spectra we took from memory), and no efficiency was set against a measured one."}, "notes": ["Strongest means of largest area. Widths aren't calculated, and a narrow line may stand taller.", "Only a few kinds of bond are examined in naming a mode's motion, so it may also stretch others.", "Our tests of these vibrations against measurement had no crystal with a partly filled 4f shell in the core.", "The values leave out spin–orbit coupling.", "The remaining notes are on the crystal's structure and ground state.", "Ho is calculated as trivalent, with its 4f electrons held in the core, so their moment and levels are left out. Its PAW file is pslibrary's, regenerated with an added f projector that was set by agreement with VASP.", "The gap in r²SCAN is usually too narrow, but the 4f levels that are left out, above all Pr's and Tb's, can really lie inside a wide gap, and make the real one narrower still.", "The ground state's values with spin–orbit coupling are our DFT code's without it, plus the changes that VASP finds in r²SCAN, since our DFT code can't add it with our PAW files that hold 4f electrons in the core."], "caution": "The crystal's structure or ground state is in some doubt; see the notes after the results.", "values": {"lines_allowed_by_symmetry": 24, "strongest_line_cm-1": 794, "strongest_line_percent_of_area": 21, "strongest_line_efficiency_1e-9_per_cm_per_sr": 58, "total_efficiency_1e-9_per_cm_per_sr": 280, "lines": [{"frequency_cm-1": 136, "symmetry": "Ag", "area_percent_of_strongest": 16, "kinetic_energy_and_motion": "O 55%, Ca 45%"}, {"frequency_cm-1": 151, "symmetry": "Ag", "area_percent_of_strongest": 12, "kinetic_energy_and_motion": "Ca 52%, O 48%"}, {"frequency_cm-1": 161, "symmetry": "Bg", "area_percent_of_strongest": 3, "kinetic_energy_and_motion": "O 67%, Ca 33%"}, {"frequency_cm-1": 190, "symmetry": "Ag", "area_percent_of_strongest": 2, "kinetic_energy_and_motion": "Ca 94%"}, {"frequency_cm-1": 197, "symmetry": "Bg", "area_percent_of_strongest": 1, "kinetic_energy_and_motion": "Ca 80%, O 20%"}, {"frequency_cm-1": 217, "symmetry": "Bg", "area_percent_of_strongest": 35, "kinetic_energy_and_motion": "Ca 56%, O 44%"}, {"frequency_cm-1": 224, "symmetry": "Bg", "area_percent_of_strongest": 18, "kinetic_energy_and_motion": "Ca 54%, O 46%"}, {"frequency_cm-1": 252, "symmetry": "Bg", "area_percent_of_strongest": 4, "kinetic_energy_and_motion": "O 52%, Ca 48%"}, {"frequency_cm-1": 263, "symmetry": "Ag", "area_percent_of_strongest": 45, "kinetic_energy_and_motion": "Ca 72%, O 28%"}, {"frequency_cm-1": 267, "symmetry": "Ag", "area_percent_of_strongest": 14, "kinetic_energy_and_motion": "O 74%, Ca 26%"}, {"frequency_cm-1": 321, "symmetry": "Bg", "area_percent_of_strongest": 3, "kinetic_energy_and_motion": "O 81%, Ca 19%"}, {"frequency_cm-1": 327, "symmetry": "Ag", "area_percent_of_strongest": 12, "kinetic_energy_and_motion": "O 92%"}, {"frequency_cm-1": 383, "symmetry": "Ag", "area_percent_of_strongest": 23, "kinetic_energy_and_motion": "O 97%"}, {"frequency_cm-1": 405, "symmetry": "Bg", "area_percent_of_strongest": 6, "kinetic_energy_and_motion": "O 95%"}, {"frequency_cm-1": 440, "symmetry": "Bg", "area_percent_of_strongest": 24, "kinetic_energy_and_motion": "O 98%"}, {"frequency_cm-1": 442, "symmetry": "Ag", "area_percent_of_strongest": 36, "kinetic_energy_and_motion": "O 100%"}, {"frequency_cm-1": 448, "symmetry": "Ag", "area_percent_of_strongest": 64, "kinetic_energy_and_motion": "O 100%"}, {"frequency_cm-1": 479, "symmetry": "Bg", "area_percent_of_strongest": 18, "kinetic_energy_and_motion": "O 100%"}, {"frequency_cm-1": 571, "symmetry": "Ag", "area_percent_of_strongest": 16, "kinetic_energy_and_motion": "O 100%; stretches Ta–O"}, {"frequency_cm-1": 588, "symmetry": "Bg", "area_percent_of_strongest": 8, "kinetic_energy_and_motion": "O 100%; stretches Ta–O"}, {"frequency_cm-1": 593, "symmetry": "Ag", "area_percent_of_strongest": 18, "kinetic_energy_and_motion": "O 100%; stretches Ta–O"}, {"frequency_cm-1": 701, "symmetry": "Bg", "area_percent_of_strongest": 1, "kinetic_energy_and_motion": "O 98%; stretches Ta–O"}, {"frequency_cm-1": 787, "symmetry": "Bg", "area_percent_of_strongest": "<1", "kinetic_energy_and_motion": "O 100%; stretches Ta–O"}, {"frequency_cm-1": 794, "symmetry": "Ag", "area_percent_of_strongest": 100, "kinetic_energy_and_motion": "O 100%; stretches Ta–O"}], "optical_modes_by_where_symmetry_allows_them": {"Raman": "12Ag + 12Bg", "infrared": "17Au + 16Bu"}, "mean_electronic_permittivity": 4.08}, "structure": {"cell": {"a": 5.575, "b": 5.8, "c": 9.77, "beta": 124.72}, "sites": [["Ca", "4e", 0.2617, 0.0538, 0.7469], ["Ho", "2a", 0, 0, 0], ["Ta", "2d", 0.5, 0, 0.5], ["O", "4e", 0.1541, 0.0468, 0.2659], ["O", "4e", 0.2649, 0.6847, 0.0544], ["O", "4e", 0.3849, 0.2145, 0.0646]], "relaxed_in": "r²SCAN", "starting_structure": "a calculated one from the Materials Project"}, "ground_state": {"method": "r²SCAN", "program": "our DFT code", "energy_above_hull_meV_per_atom": 0, "magnetic_order_without_4f_moments": "none"}, "notes_on_the_results": {"notes": ["In the vibration at 794 cm⁻¹, with the largest move of an atom taken as 0.1 Å, the first-order changes of length include +0.08 to +0.10 Å for Ta–O (1.98 to 2.00 Å long), −0.09 to −0.07 Å for Ho–O (2.22 to 2.24 Å long, and changing most at 2.22) and −0.04 to 0.00 Å for Ca–O (2.32 to 2.68 Å long, and changing most at 2.36).", "For the three strongest lines, the sites with at least 15% of the kinetic energy are: O2 (41%), O3 (30%) and O1 (29%) in the Ag line at 794 cm⁻¹; O2 (49%), O1 (36%) and O3 (16%) in the Ag line at 448 cm⁻¹; Ca (72%) in the Ag line at 263 cm⁻¹. An element's sites are numbered in the structure's order.", "A separate calculation of its harmonic spectrum, by frozen waves, found no imaginary mode at its own wavevectors.", "The remaining notes are on the crystal's structure and ground state.", "Learned potentials relaxed some other structures of this formula and put them higher, and DFT didn't calculate them, so one may still be lower."]}, "run_times": {"this_property": ["Our DFT code, r²SCAN DFPT Γ-point phonons, permittivity and Born charges with their ground state (20 atoms, 36 k-points, 144-point k-mesh for the field's response in a reduced basis): 8.3 min on 16 vCPUs (AMD EPYC).", "Our DFT code, r²SCAN DFPT Raman tensors and χ⁽²⁾ with their ground state (20 atoms, 18 k-points, 144-point k-mesh for the field's response in a reduced basis): 29 min on 16 vCPUs (Intel Xeon).", "Together these used 10 vCPU-hours."]}}